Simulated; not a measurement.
{"formula": "Sr10Pd", "space_group": "C2/m", "property": "electric field gradients and quadrupole couplings", "method": {"name": "r²SCAN", "program": "dft", "known_error": "In our tests on 74 crystals, none a known magnet or with a U, 83 quadrupole couplings lay typically 10% from the measured ones, but small ones can be far off, and in four salts with nearly degenerate d orbitals Fe's Mössbauer splittings were mostly 1.6 to 3 times too large."}, "notes": ["The gradients are those of the magnetic state, whose order, uneven filling of the orbitals or slight distortion can give a site a gradient or an asymmetry that the structure's symmetry forbids.", "The remaining notes are on the crystal's structure and ground state.", "r²SCAN can give a metal moments that are too large, or that the real one lacks, and can choose the wrong order."], "caution": "Some of these results are doubtful; see the notes after them.", "values": {"sites": null}, "structure": {"cell": {"a": 7.527, "b": 21.596, "c": 7.529, "beta": 109.79}, "sites": [["Sr", "4i", 0.2444, 0, 0.7559], ["Sr", "8j", 0.2471, 0.0989, 0.2473], ["Sr", "8j", 0.2488, 0.2995, 0.2503], ["Pd", "2a", 0, 0, 0]], "relaxed_in": "r²SCAN", "starting_structure": "a guess, made by putting other elements into another crystal's structure, and relaxing or resizing it with learned potentials"}, "ground_state": {"method": "r²SCAN", "program": "dft", "energy_above_hull_meV_per_atom": 0, "magnetic_order": "ferromagnetic"}, "notes_on_the_results": {"notes": ["The gradients are for atoms at rest. Vzz is the tensor's principal value of largest size, in 10²¹ V/m², and η its asymmetry. C_Q is the size of eQVzz/h, for ¹⁰⁵Pd, which has spin 5/2 and Q = +660 mb (Stone, IAEA, INDC(NDS)-0833, 2021). A site's number counts its element's sites in the structure's order. None is given as a value, since a gradient at Pd didn't settle.", "The gradient at Pd didn't settle, since its Vzz of about +0.40 changes by 0.33 on a coarser mesh of k-points.", "Vzz at other sites: Sr1 −3.57 to −3.47, Sr2 −3.40, Sr3 +0.41 to +0.80. Vzz at Sr3 is unsure, since it changes much with the k-points.", "At another element's site that isn't called unsure, a coarser mesh of k-points may change the gradient by up to a quarter, or by 0.04 × 10²¹ V/m² where it is small.", "The remaining notes are on the crystal's structure and ground state.", "A distortion to a lower symmetry shifts atoms by up to 0.02 Å, which is averaged out in the structure that is given."]}, "run_times": {"this_property": ["r²SCAN single point with electric field gradients, with its SCF unconverged (11 atoms, 360 k-points, spin-polarised): 17 min on 16 vCPUs (AMD EPYC).", "r²SCAN single point with electric field gradients (11 atoms, 360 k-points, spin-polarised): 28 min on 32 vCPUs (AMD EPYC).", "r²SCAN single point with electric field gradients (11 atoms, 192 k-points, spin-polarised): 10 min on 16 vCPUs (AMD EPYC).", "Together these used 22 vCPU-hours."]}}